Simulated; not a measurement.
{"material": "Sb(0001) on Mg-ended KMgF₃(001) (cubic perovskite structure)", "family": "metal films on oxides and halides", "design": {"metal": "Sb(0001)", "substrate": "KMgF3(001):Mg"}, "interface": "Sb(0001) on Mg-ended KMgF₃(001) (cubic perovskite structure)", "metal_structure": "α-arsenic", "model": "A clean film on a clean face, at 0 K. It is strained to a common cell with at least six of its atoms to a layer, and never to a smaller one or a multiple of that, even where the two lattices match, so it usually meets the face at many different sites. The work of adhesion is the work to part them, or twice the metal's surface energy if that is less. The contact angle follows from it by the Young–Dupré equation.", "method": "r²SCAN+rVV10 with PAW, in the DFT code. The learned potential PET-MAD searched for the face's reconstruction and the film's placing, and DFT relaxed the lowest that it found, with the ceramic's lower half held and the film's outer layers rigid. There is no dipole correction. Each material's crystal, the ceramic's surface energy and the metal's were calculated once beforehand, and aren't among this design's timed runs. The crystals are from the DFT code, and a surface energy whose method isn't given above is from the DFT code.", "check_against_measurements": {"summary": "The work of adhesion was compared with published wetting, mostly read at second hand (Harding 1970, Ogino 1973, Li 1992, Gladkikh 2015, and others). Nearly all is of liquid drops, whose works were divided by 0.78, the median ratio of the liquids' measured tensions to the calculated surface energies. On 46 pairs, changes were 0.73 J/m² off, against 0.84 for predicting none, but changes of substrate alone were no better than predicting none, and Fe, Co and Ni on silica came out about 1 J/m² too low. So the least change is supported only for a change of metal. A single contact angle, fitted to all pairs, does better, at 0.60. Pairs that reacted in the laboratory were left out, though some are allowed here, such as Ti on MgO. The angle was not scored, and the height and the barrier are unchecked. Three pairs that were found later, on Y₂O₃ and BaTiO₃, were missed by 0.4 to 0.6 J/m², and leave those figures nearly as they are. Only 16 of the listed crystals were compared, so the rest are unchecked, as are films of Sb, Bi and compounds.", "properties": {"work of adhesion": {"bar": "missed, with an error in a change of 0.73 J/m² where at most 0.45 was allowed, and 73% of signs right where 80% were needed", "least_change_taken_as_resolved": "0.8 J/m²"}}, "failed": {"a work of adhesion's change between two substrates": "an error in a change of 0.68 J/m², against a bar of 0.45 and 0.60 for predicting no change"}}, "known_limit": "The work to part is the strained film's, while the metal's surface energy is the unstrained one. The contact angle, the cap on the work of adhesion and any interface energy therefore mix the two, and may be biased where the strain changes the film's area by over 5%, as it does in this cell. The size of that bias wasn't calculated.", "warnings": ["This face's ending names its highest atoms, or an ionic crystal's highest cation, which needn't make up its whole outer plane."], "work_of_adhesion_J_per_m2": 0.25, "work_to_part_J_per_m2": 0.25, "work_to_part_before_sides_relax_J_per_m2": 0.25, "work_to_part_by_PET_MAD_J_per_m2": 0.11, "given_back_as_sides_relax_J_per_m2": {"film": 0.0, "ceramic": 0.01}, "contact_angle_degrees": null, "metal_surface_energy_J_per_m2": 0.3, "ceramic_surface_energy_mean_of_both_faces_J_per_m2": 0.71, "first_layer_above_highest_ceramic_atom_angstrom": 3.09, "first_layer_to_nearest_ceramic_atom": {"Sb–K": {"least_angstrom": 5.47, "mean_angstrom": 5.59, "film_atoms": 7, "film_atoms_near_the_least": 6, "near_means_within_angstrom": 0.35}, "Sb–F": {"least_angstrom": 3.23, "mean_angstrom": 3.38, "film_atoms": 7, "film_atoms_near_the_least": 6, "near_means_within_angstrom": 0.35}, "Sb–Mg": {"least_angstrom": 3.21, "mean_angstrom": 3.41, "film_atoms": 7, "film_atoms_near_the_least": 5, "near_means_within_angstrom": 0.35}}, "in_the_top_angstrom_of_a_cell_of_the_bare_face": "2 F and 1 Mg", "area_angstrom2": 125.6, "film_principal_strains": [0.0571, 0.0463], "angle_as_laid_between_film_shortest_in_plane_bond_and_face_shortest_repeat_degrees": 0.0, "k_mesh": [3, 2, 1], "electron_barrier_with_HSE06_edges_eV": 5.36, "ceramic_HSE06_gap_on_its_mesh_eV": 9.71, "barrier_range_over_the_middle_atoms_eV": 0.08, "barrier_definition": "The bulk's HSE06 conduction edge, lined up on the electrostatic potential at the slab's middle atoms, less the slab's r²SCAN+rVV10 Fermi level. The range is the span of those atoms' line-ups. That span is between single sites of a thin, relaxed slab, and isn't the mean's error. In 173 test designs the innermost atoms alone moved the mean by at most about 0.25 eV.", "crystals": ["KMgF₃ is indexed in Pm-3m, with a = 3.962 Å, as DFT relaxed it. It started from the Crystallography Open Database's entry 9006966, which PET-MAD relaxed first.", "Sb is indexed in R-3m, with a = 4.328 Å, c = 11.344 Å, as DFT relaxed it. It started from the Crystallography Open Database's entry 9009655, which PET-MAD relaxed first."], "structure_relaxed_by_PET_MAD": {"cell_angstrom": [[-7.924, 0.0, 0.0], [-3.962, -15.849, 0.0], [0.0, 0.0, 33.279]], "elements": ["K", "K", "K", "K", "K", "K", "K", "K", "F", "F", "F", "F", "F", "F", "F", "F", "Mg", "Mg", "Mg", "Mg", "Mg", "Mg", "Mg", "Mg", "F", "F", "F", "F", "F", "F", "F", "F", "F", "F", "F", "F", "F", "F", "F", "F", "K", "K", "K", "K", "K", "K", "K", "K", "F", "F", "F", "F", "F", "F", "F", "F", "Mg", "Mg", "Mg", "Mg", "Mg", "Mg", "Mg", "Mg", "F", "F", "F", "F", "F", "F", "F", "F", "F", "F", "F", "F", "F", "F", "F", "F", "K", "K", "K", "K", "K", "K", "K", "K", "F", "F", "F", "F", "F", "F", "F", "F", "Mg", "Mg", "Mg", "Mg", "Mg", "Mg", "Mg", "Mg", "F", "F", "F", "F", "F", "F", "F", "F", "F", "F", "F", "F", "F", "F", "F", "F", "Sb", "Sb", "Sb", "Sb", "Sb", "Sb", "Sb", "Sb", "Sb", "Sb", "Sb", "Sb", "Sb", "Sb", "Sb", "Sb", "Sb", "Sb", "Sb", "Sb", "Sb", "Sb", "Sb", "Sb", "Sb", "Sb", "Sb", "Sb", "Sb", "Sb", "Sb", "Sb", "Sb", "Sb", "Sb", "Sb", "Sb", "Sb", "Sb", "Sb", "Sb", "Sb"], "positions_angstrom": [[-7.924, -11.886, 5.567], [-7.924, -7.924, 5.567], [-7.924, -3.962, 5.567], [-3.962, -11.886, 5.567], [-3.962, -7.924, 5.567], [-3.962, -3.962, 5.567], [-3.962, -0.0, 5.567], [-7.924, -0.0, 5.567], [-5.943, -9.905, 5.5], [-5.943, -5.943, 5.5], [-5.943, -1.981, 5.5], [-9.906, -9.905, 5.5], [-1.981, -5.943, 5.5], [-1.981, -1.981, 5.5], [-5.943, -13.867, 5.5], [-9.906, -13.867, 5.5], [-5.943, -9.905, 7.466], [-5.943, -5.943, 7.466], [-5.943, -1.981, 7.466], [-9.905, -9.905, 7.466], [-1.981, -5.943, 7.466], [-1.981, -1.981, 7.466], [-5.943, -13.867, 7.466], [-9.905, -13.867, 7.466], [-7.924, -9.905, 7.494], [-7.924, -5.943, 7.494], [-7.924, -1.981, 7.494], [-3.962, -9.905, 7.494], [-3.962, -5.943, 7.494], [-3.962, -1.981, 7.494], [-7.924, -13.868, 7.494], [-3.962, -13.868, 7.494], [-5.943, -11.886, 7.494], [-5.943, -7.924, 7.494], [-5.943, -3.962, 7.494], [-9.905, -11.886, 7.494], [-1.981, -7.924, 7.494], [-1.981, -3.962, 7.494], [-1.981, 0.0, 7.494], [-5.943, 0.0, 7.494], [-7.924, -11.886, 9.465], [-7.924, -7.924, 9.465], [-7.924, -3.962, 9.465], [-3.962, -11.886, 9.465], [-3.962, -7.924, 9.465], [-3.962, -3.962, 9.465], [-3.962, 0.0, 9.465], [0.0, 0.0, 9.465], [-5.943, -9.905, 9.465], [-5.943, -5.943, 9.465], [-5.943, -1.981, 9.465], [-9.905, -9.905, 9.465], [-1.981, -5.943, 9.465], [-1.981, -1.981, 9.465], [-5.943, -13.867, 9.465], [-9.905, -13.867, 9.465], [-5.942, -9.905, 11.455], [-5.942, -5.943, 11.46], [-5.942, -1.98, 11.46], [-9.904, -9.904, 11.454], [-1.98, -5.942, 11.448], [-1.98, -1.98, 11.444], [-5.942, -13.866, 11.448], [-9.904, -13.866, 11.459], [-7.923, -9.905, 11.465], [-7.922, -5.943, 11.463], [-7.921, -1.981, 11.462], [-3.962, -9.905, 11.465], [-3.963, -5.943, 11.464], [-3.964, -1.981, 11.463], [-7.925, -13.867, 11.463], [-3.96, -13.867, 11.463], [-5.943, -11.885, 11.462], [-5.943, -7.924, 11.468], [-5.943, -3.962, 11.472], [-9.906, -11.886, 11.467], [-1.981, -7.924, 11.461], [-1.981, -3.962, 11.455], [-1.981, 0.001, 11.455], [-5.943, 0.001, 11.471], [-7.926, -11.887, 13.501], [-7.917, -7.924, 13.5], [-7.911, -3.962, 13.497], [-3.955, -11.886, 13.501], [-3.964, -7.923, 13.5], [-3.97, -3.962, 13.497], [-3.97, 0.0, 13.497], [-7.911, 0.001, 13.497], [-5.942, -9.904, 13.448], [-5.944, -5.943, 13.461], [-5.944, -1.98, 13.464], [-9.904, -9.906, 13.446], [-1.979, -5.942, 13.429], [-1.978, -1.98, 13.418], [-5.941, -13.866, 13.43], [-9.905, -13.867, 13.46], [-5.94, -9.914, 15.396], [-5.94, -5.948, 15.422], [-5.941, -1.979, 15.43], [-9.902, -9.894, 15.394], [-1.979, -5.934, 15.363], [-1.979, -1.98, 15.346], [-5.941, -13.875, 15.364], [-9.902, -13.859, 15.421], [-7.922, -9.904, 15.509], [-7.932, -5.943, 15.514], [-7.936, -1.981, 15.509], [-3.959, -9.906, 15.508], [-3.95, -5.94, 15.507], [-3.947, -1.981, 15.499], [-7.912, -13.871, 15.507], [-3.969, -13.868, 15.512], [-5.941, -11.899, 15.46], [-5.94, -7.934, 15.495], [-5.942, -3.965, 15.516], [-9.902, -11.874, 15.494], [-9.904, -7.911, 15.455], [-1.978, -3.954, 15.424], [-1.978, -0.006, 15.425], [-5.942, 0.006, 15.515], [-5.924, -6.474, 18.84], [-1.943, -4.254, 18.858], [-5.929, -1.971, 18.834], [-5.913, -10.984, 18.853], [-9.875, -8.802, 18.852], [-5.906, -15.529, 18.857], [-9.885, -13.315, 18.84], [-3.285, -6.512, 20.233], [-7.24, -4.228, 20.248], [-3.286, -1.967, 20.226], [-3.281, -11.04, 20.244], [-7.244, -8.744, 20.245], [-11.201, -15.557, 20.246], [-7.248, -13.27, 20.234], [-8.576, -6.503, 22.488], [-4.614, -4.239, 22.488], [-0.652, -1.974, 22.488], [-8.576, -11.031, 22.488], [-4.614, -8.767, 22.488], [-8.576, -15.559, 22.488], [-4.614, -13.295, 22.488], [-5.934, -6.503, 23.998], [-1.972, -4.239, 23.998], [-5.934, -1.974, 23.998], [-5.934, -11.031, 23.998], [-9.897, -8.767, 23.998], [-5.934, -15.559, 23.998], [-9.897, -13.295, 23.998], [-3.293, -6.503, 26.269], [-7.255, -4.239, 26.269], [-3.293, -1.975, 26.269], [-3.293, -11.031, 26.269], [-7.255, -8.767, 26.269], [-11.217, -15.559, 26.269], [-7.255, -13.295, 26.269], [-8.576, -6.503, 27.779], [-4.614, -4.239, 27.779], [-0.652, -1.974, 27.779], [-8.576, -11.031, 27.779], [-4.614, -8.767, 27.779], [-8.576, -15.559, 27.779], [-4.614, -13.295, 27.779]]}, "structure_relaxed_by_DFT": {"cell_angstrom": [[-7.924, 0.0, 0.0], [-3.962, -15.849, 0.0], [0.0, 0.0, 33.279]], "elements": ["K", "K", "K", "K", "K", "K", "K", "K", "F", "F", "F", "F", "F", "F", "F", "F", "Mg", "Mg", "Mg", "Mg", "Mg", "Mg", "Mg", "Mg", "F", "F", "F", "F", "F", "F", "F", "F", "F", "F", "F", "F", "F", "F", "F", "F", "K", "K", "K", "K", "K", "K", "K", "K", "F", "F", "F", "F", "F", "F", "F", "F", "Mg", "Mg", "Mg", "Mg", "Mg", "Mg", "Mg", "Mg", "F", "F", "F", "F", "F", "F", "F", "F", "F", "F", "F", "F", "F", "F", "F", "F", "K", "K", "K", "K", "K", "K", "K", "K", "F", "F", "F", "F", "F", "F", "F", "F", "Mg", "Mg", "Mg", "Mg", "Mg", "Mg", "Mg", "Mg", "F", "F", "F", "F", "F", "F", "F", "F", "F", "F", "F", "F", "F", "F", "F", "F", "Sb", "Sb", "Sb", "Sb", "Sb", "Sb", "Sb", "Sb", "Sb", "Sb", "Sb", "Sb", "Sb", "Sb", "Sb", "Sb", "Sb", "Sb", "Sb", "Sb", "Sb", "Sb", "Sb", "Sb", "Sb", "Sb", "Sb", "Sb", "Sb", "Sb", "Sb", "Sb", "Sb", "Sb", "Sb", "Sb", "Sb", "Sb", "Sb", "Sb", "Sb", "Sb"], "positions_angstrom": [[-7.924, -11.886, 5.567], [-7.924, -7.924, 5.567], [-7.924, -3.962, 5.567], [-3.962, -11.886, 5.567], [-3.962, -7.924, 5.567], [-3.962, -3.962, 5.567], [-3.962, -0.0, 5.567], [-7.924, -0.0, 5.567], [-5.943, -9.905, 5.5], [-5.943, -5.943, 5.5], [-5.943, -1.981, 5.5], [-9.906, -9.905, 5.5], [-1.981, -5.943, 5.5], [-1.981, -1.981, 5.5], [-5.943, -13.867, 5.5], [-9.906, -13.867, 5.5], [-5.943, -9.905, 7.466], [-5.943, -5.943, 7.466], [-5.943, -1.981, 7.466], [-9.905, -9.905, 7.466], [-1.981, -5.943, 7.466], [-1.981, -1.981, 7.466], [-5.943, -13.867, 7.466], [-9.905, -13.867, 7.466], [-7.924, -9.905, 7.494], [-7.924, -5.943, 7.494], [-7.924, -1.981, 7.494], [-3.962, -9.905, 7.494], [-3.962, -5.943, 7.494], [-3.962, -1.981, 7.494], [-7.924, -13.868, 7.494], [-3.962, -13.868, 7.494], [-5.943, -11.886, 7.494], [-5.943, -7.924, 7.494], [-5.943, -3.962, 7.494], [-9.905, -11.886, 7.494], [-1.981, -7.924, 7.494], [-1.981, -3.962, 7.494], [-1.981, 0.0, 7.494], [-5.943, 0.0, 7.494], [-7.924, -11.886, 9.465], [-7.924, -7.924, 9.465], [-7.924, -3.962, 9.465], [-3.962, -11.886, 9.465], [-3.962, -7.924, 9.465], [-3.962, -3.962, 9.465], [-3.962, 0.0, 9.465], [0.0, 0.0, 9.465], [-5.943, -9.905, 9.465], [-5.943, -5.943, 9.465], [-5.943, -1.981, 9.465], [-9.905, -9.905, 9.465], [-1.981, -5.943, 9.465], [-1.981, -1.981, 9.465], [-5.943, -13.867, 9.465], [-9.905, -13.867, 9.465], [-5.945, -9.906, 11.44], [-5.945, -5.944, 11.444], [-5.945, -1.981, 11.445], [-9.907, -9.904, 11.44], [-1.983, -5.943, 11.433], [-1.983, -1.981, 11.43], [-5.945, -13.868, 11.434], [-9.907, -13.866, 11.444], [-7.926, -9.905, 11.458], [-7.924, -5.944, 11.456], [-7.923, -1.981, 11.455], [-3.964, -9.906, 11.458], [-3.966, -5.944, 11.458], [-3.967, -1.981, 11.457], [-7.928, -13.867, 11.458], [-3.962, -13.867, 11.456], [-5.945, -11.886, 11.452], [-5.945, -7.924, 11.46], [-5.945, -3.962, 11.464], [-9.907, -11.886, 11.459], [-1.983, -7.925, 11.452], [-1.983, -3.963, 11.446], [-1.983, 0.0, 11.446], [-5.945, 0.0, 11.464], [-7.932, -11.886, 13.473], [-7.922, -7.925, 13.474], [-7.916, -3.963, 13.47], [-3.96, -11.886, 13.474], [-3.971, -7.924, 13.473], [-3.978, -3.962, 13.47], [-3.978, 0.0, 13.47], [-7.916, 0.0, 13.47], [-5.946, -9.905, 13.425], [-5.949, -5.944, 13.439], [-5.951, -1.981, 13.443], [-9.908, -9.906, 13.425], [-1.982, -5.945, 13.406], [-1.981, -1.981, 13.397], [-5.944, -13.866, 13.406], [-9.911, -13.867, 13.439], [-5.948, -9.913, 15.364], [-5.948, -5.947, 15.388], [-5.949, -1.981, 15.395], [-9.91, -9.898, 15.364], [-1.986, -5.937, 15.332], [-1.987, -1.981, 15.318], [-5.948, -13.875, 15.333], [-9.91, -13.864, 15.387], [-7.928, -9.907, 15.498], [-7.94, -5.942, 15.502], [-7.946, -1.981, 15.503], [-3.966, -9.904, 15.498], [-3.956, -5.94, 15.492], [-3.953, -1.981, 15.488], [-7.918, -13.871, 15.492], [-3.978, -13.87, 15.502], [-5.948, -11.902, 15.406], [-5.948, -7.937, 15.453], [-5.948, -3.967, 15.479], [-9.91, -11.874, 15.452], [-9.91, -7.91, 15.405], [-1.988, -3.956, 15.366], [-1.988, -0.007, 15.367], [-5.948, 0.004, 15.478], [-5.897, -6.486, 18.601], [-1.909, -4.254, 18.581], [-5.901, -1.976, 18.609], [-5.885, -11.004, 18.587], [-9.846, -8.796, 18.587], [-5.872, -15.545, 18.582], [-9.859, -13.314, 18.601], [-3.249, -6.517, 20.0], [-7.209, -4.237, 20.028], [-3.246, -1.976, 19.993], [-3.25, -11.043, 20.014], [-7.212, -8.757, 20.015], [-11.171, -15.564, 20.027], [-7.211, -13.284, 20.0], [-8.567, -6.498, 22.201], [-4.605, -4.234, 22.201], [-0.643, -1.97, 22.201], [-8.567, -11.026, 22.201], [-4.605, -8.762, 22.201], [-8.567, -15.554, 22.201], [-4.605, -13.29, 22.201], [-5.926, -6.498, 23.712], [-1.964, -4.234, 23.712], [-5.926, -1.97, 23.712], [-5.926, -11.026, 23.712], [-9.888, -8.762, 23.712], [-5.926, -15.554, 23.712], [-9.888, -13.29, 23.712], [-3.284, -6.498, 25.983], [-7.246, -4.234, 25.983], [-3.284, -1.97, 25.983], [-3.284, -11.026, 25.983], [-7.246, -8.762, 25.983], [-11.209, -15.554, 25.983], [-7.246, -13.29, 25.983], [-8.567, -6.498, 27.493], [-4.605, -4.234, 27.493], [-0.643, -1.97, 27.493], [-8.567, -11.026, 27.493], [-4.605, -8.762, 27.493], [-8.567, -15.554, 27.493], [-4.605, -13.29, 27.493]]}, "notes_on_the_results": {"why_null": "Values of contact_angle_degrees that aren't known to be sound are left out."}, "run_times": ["search of a film's placings with PET-MAD (162 atoms): 118 s on 16 vCPUs (AMD EPYC).", "r²SCAN+rVV10 relaxation of a slab, 5 runs (42 to 162 atoms): 42 to 311 s each on 16 vCPUs (AMD EPYC).", "r²SCAN+rVV10 relaxation of a joined cell (162 atoms): 256 s on 32 vCPUs (AMD EPYC).", "r²SCAN+rVV10 relaxation of a bare slab, 2 runs (120 atoms): 135 to 161 s each on 16 vCPUs (AMD EPYC).", "r²SCAN+rVV10 relaxation of a bare film in the DFT code, 2 runs (42 atoms): 49 to 57 s each on 16 vCPUs (AMD EPYC).", "r²SCAN+rVV10 single point of a crystal (5 atoms): 4 s on 16 vCPUs (AMD EPYC).", "HSE06 single point of a crystal (5 atoms): 10 s on 16 vCPUs (AMD EPYC).", "r²SCAN+rVV10 single point of a joined cell (162 atoms): 50 s on 32 vCPUs (AMD EPYC)."]}